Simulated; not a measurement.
{"series": "cyclo[CCCH2CH2CCCHCH]*, on the clean faces of conductors", "what_changes": "the face", "about": "These values are gathered from the members' own records, and the series may have further members that aren't given here. A pair of members is compared in the methods that have both. The methods disagree on it if two put it in opposite orders, each by more than any stated margin, and it's otherwise too close to tell if one is within that margin. Signs are counted likewise. A percentage is null where the mean size is within the margin. Agreement between methods doesn't show that they're right.", "quantities": [{"quantity": "the energy of 8 CH4(g) → cyclo[CCCH2CH2CCCHCH]* + 13 H2(g), in eV", "methods_and_checks": ["Plane-wave PAW DFT. rev-vdW-DF2 made the structures and vibrations, from starts that learned potentials proposed, and r²SCAN+rVV10, optB88-vdW and RPBE are single points on those structures. optB88-vdW is close kin to rev-vdW-DF2, so their agreement shows little, and RPBE has no dispersion, so it binds large fragments too weakly. A star marks what is adsorbed. Each fragment is alone in its cell on a clean face, where a film that grows is crowded and rough. Energies are electronic, with no zero-point energy unless they say so. Against 9 binding energies of H, O and small molecules on Ru, Rh and Ir, derived from measurements, the mean absolute error was 0.33 eV (29% of the mean size) in rev-vdW-DF2, 0.49 (43%) in r²SCAN+rVV10, 0.33 (29%) in optB88-vdW and 0.29 (25%) in RPBE. In rev-vdW-DF2, all of them were too strong. RPBE's error is mostly that of NH₃ and two alkanes, which it binds too weakly or not at all. In rev-vdW-DF2, 7 differences between them of over 0.2 eV (0.61 on average) were 25% off, and 100% had the right sign. So rev-vdW-DF2 missed our pass mark (0.2 eV and 25%, with differences under 50% off and 85% right in sign). Trends between faces are barely tested. No measured case had a halogen, a precursor or a large ligand, or was on Mo or a compound."], "members": [{"member": "Ir(100)", "rev-vdW-DF2": 6.83, "r²SCAN+rVV10": 7.61, "optB88-vdW": 7.07, "RPBE": 9.72}, {"member": "Ru(0001)", "rev-vdW-DF2": 7.41, "r²SCAN+rVV10": 8.38, "optB88-vdW": 7.62, "RPBE": 10.34}], "agreement": {"margin": 0.05, "all methods but RPBE": {"on_each_member's_sign": {"agree": 2, "disagree": 0}, "on_each_pair's_order": {"agree": 1, "disagree": 0}}, "all methods": {"on_each_member's_sign": {"agree": 2, "disagree": 0}, "on_each_pair's_order": {"agree": 1, "disagree": 0}}, "r²SCAN+rVV10 against rev-vdW-DF2": {"on_each_member's_sign": {"agree": 2, "disagree": 0}, "on_each_pair's_order": {"agree": 1, "disagree": 0}, "mean_difference": 0.875, "mean_absolute_difference_as_percent_of_the_mean_size": 12.3, "mean_absolute_difference_in_changes_between_members_as_percent_of_their_mean_size": 32.8}, "optB88-vdW against rev-vdW-DF2": {"on_each_member's_sign": {"agree": 2, "disagree": 0}, "on_each_pair's_order": {"agree": 1, "disagree": 0}, "mean_difference": 0.225, "mean_absolute_difference_as_percent_of_the_mean_size": 3.2, "mean_absolute_difference_in_changes_between_members_as_percent_of_their_mean_size": 5.2}, "RPBE against rev-vdW-DF2": {"on_each_member's_sign": {"agree": 2, "disagree": 0}, "on_each_pair's_order": {"agree": 1, "disagree": 0}, "mean_difference": 2.91, "mean_absolute_difference_as_percent_of_the_mean_size": 40.9, "mean_absolute_difference_in_changes_between_members_as_percent_of_their_mean_size": 6.9}}}]}